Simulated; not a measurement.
{"formula": "Bi3In5S12", "space_group": "C2/m", "property": "vacancy", "of": {"defect": "In vacancy", "charge": 0}, "method": {"name": "r²SCAN supercell, relaxed in a fixed cell", "program": "dft", "known_error": "In 25 pure metals the vacancy's energy was 0.3 eV from the measured one on average and up to 1.1 eV off, and five vacancies other than O's in compounds with a gap were 0.2 to 1.1 eV too low; no alloy or metallic compound was checked, and of magnetic compounds only two oxides, whose O vacancies were 0.3 and 0.9 eV too high."}, "notes": ["Only the neutral defect was calculated, though in a crystal with a gap a charged one may cost less.", "An element's sites are numbered in the order in which the structure lists them.", "The values leave out spin–orbit coupling.", "The remaining notes are on the crystal's structure and ground state.", "With spin–orbit coupling a gap in r²SCAN is usually too narrow, so it needn't be nearer the real one than the gap without."], "caution": "The crystal's structure or ground state is in some doubt; see the notes after the results.", "structure": {"cell": {"a": 33.423, "b": 3.892, "c": 14.464, "beta": 90.36}, "sites": [["Bi", "4i", 0.1344, 0, 0.4855], ["Bi", "4i", 0.3228, 0, 0.7699], ["Bi", "4i", 0.447, 0, 0.2902], ["In", "2a", 0, 0, 0], ["In", "2c", 0, 0, 0.5], ["In", "4i", 0.0698, 0, 0.22], ["In", "4i", 0.2179, 0, 0.9161], ["In", "4i", 0.3264, 0, 0.2799], ["In", "4i", 0.4022, 0, 0.0059], ["S", "4i", 0.0057, 0, 0.3187], ["S", "4i", 0.0621, 0, 0.9013], ["S", "4i", 0.1144, 0, 0.6816], ["S", "4i", 0.1251, 0, 0.1028], ["S", "4i", 0.193, 0, 0.3482], ["S", "4i", 0.2217, 0, 0.7372], ["S", "4i", 0.2277, 0, 0.0902], ["S", "4i", 0.3185, 0, 0.4591], ["S", "4i", 0.3376, 0, 0.1016], ["S", "4i", 0.397, 0, 0.6897], ["S", "4i", 0.4472, 0, 0.4729], ["S", "4i", 0.4661, 0, 0.8947]], "relaxed_in": "r²SCAN", "starting_structure": "a calculated one from the Materials Project"}, "values": {"formation_energy_with_its_atom_put_in_its_element_eV": null, "element_as": null, "change_of_net_moment_muB": null}, "ground_state": {"method": "r²SCAN", "program": "dft", "energy_above_hull_meV_per_atom": 10, "magnetic_order": "none"}, "notes_on_the_results": {"notes": ["Its energy isn't settled. Of the 93 atoms over 5.5 Å away, it moves 1 by more than the 0.5 Å that is allowed. The largest such move is S's 1.08 Å, so the supercell may be too small for it, or the crystal unstable. In a supercell of 120 atoms that repeats every 11.7 Å, the calculation gave 3.18 eV for the vacancy on In3, against tetragonal In (space group I4/mmm). That is after 0.12 eV was taken off, by an estimate, for electrons or holes that crowd the bands. A lone vacancy's energy in this crystal may be very different, so nothing here counts as a value. A learned potential (PET-OMat) gave DFT its first guess. Eight further starting structures for DFT, on two of the sites, had a new bond between two of the vacancy's anions. Those gave no clearly lower form.", "The remaining notes are on the crystal's structure and ground state.", "The ground state's band edges weren't searched for again with spin–orbit coupling, so its gap with that may be too wide.", "Spin–orbit coupling narrows the gap in r²SCAN little, if at all. In our tests on such compounds of Pb, Bi or Po, that gap was typically 20 to 30% narrower than HSE06's, which may itself be too wide."]}, "run_times": {"this_property": ["The learned potential PET-OMat, relaxations of a supercell with a vacancy (119 atoms, 6 defect positions): 82 s on 16 vCPUs (Intel Xeon).", "r²SCAN relaxation in a fixed cell, 33 runs (4 k-points): from 72 s (119 atoms, 5 steps) to 5.5 min (119 atoms, spin-polarised, 10 steps) on 16 vCPUs (AMD EPYC), summing to 91 min.", "r²SCAN single point, 44 runs: from 27 s (40 atoms, 18 k-points) to 2.4 min (119 atoms, 6 k-points, spin-polarised) on 16 vCPUs, summing to 75 min.", "r²SCAN single point (40 atoms, 12 k-points): 38 s on 4 vCPUs (AMD EPYC).", "Together these used 44 vCPU-hours.", "Its runs, timed or not, include those on the perfect crystal, but not any shared ones behind its element's energy."]}}